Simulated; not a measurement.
{"formula": "MgFe2O4", "space_group": "Cmcm", "property": "quasiparticle band gap", "method": {"name": "G₀W₀ from r²SCAN, without phonons or spin–orbit coupling, but for the values that name the coupling", "program": "VASP 6.6.1", "known_error": "In our tests on 16 magnetic insulators of 3d metals, G₀W₀ from r²SCAN missed the measured gap, mostly an optical one, by 0.35 eV on average and by 1.1 at worst, and was usually too narrow."}, "notes": ["The d orbitals of Fe are filled as in the ground state, but neither r²SCAN nor G₀W₀ has a U.", "Whether the gap is direct is judged in the zone of the magnetic cell, which is twice as large as the crystal's primitive cell and folds its bands.", "VASP gives the quasiparticle levels, in the ground state's magnetic order, and our own scripts extrapolate them in k-points and basis and interpolate them between k-points.", "The remaining notes are on the crystal's structure and ground state.", "r²SCAN+U can choose the wrong magnetic order, or give one to a crystal that really has none."], "caution": "Some of these results are doubtful; see the notes after them.", "structure": {"cell": {"a": 2.89, "b": 9.626, "c": 9.823}, "sites": [["Mg", "4c", 0, 0.1142, 0.25], ["Fe", "8f", 0, 0.368, 0.0754], ["O", "4a", 0, 0, 0], ["O", "4c", 0, 0.4627, 0.25], ["O", "8f", 0, 0.2735, 0.6158]], "relaxed_in": "r²SCAN+U (U = 2.5 eV on Fe)", "starting_structure": "a calculated one from the Open Quantum Materials Database"}, "values": {"band_gap_eV": 2.05, "gap_type": "direct, or nearly so", "least_direct_gap_eV": 2.05, "numerical_error_eV": 0.17, "band_gap_with_spin_orbit_eV": 2.05, "band_gap_in_r²SCAN_eV": 0.86, "quasiparticle_weight_at_valence_top": 0.74, "quasiparticle_weight_at_conduction_bottom": 0.65}, "ground_state": {"method": "r²SCAN+U", "program": "our DFT code", "energy_above_hull_meV_per_atom": 100, "band_gap_eV": 1.78, "magnetic_order": "antiferromagnetic"}, "notes_on_the_results": {"notes": ["Other k-points, in another valley or along a flat band, lie so near an edge in energy that whether the gap is direct is too close to tell.", "By their charge within the atoms' spheres, the states at the top are 50% O p and 37% Fe d, and those at the bottom 79% Fe d. In these runs r²SCAN's own gap is 0.86 eV. The electrons' permittivity ε∞, in the RPA on r²SCAN's orbitals, is 6.7 on the finest mesh. The quasiparticles' weights Z are 0.74 at the top and 0.65 at the bottom.", "Convergence: meshes of 3 and 16 k-points, with the screening and the empty bands cut off at 100 eV, put the two edge states 2.26 eV apart. Extrapolating the mesh changes that by 0.00 eV, and extrapolating the basis by −0.21 eV. These steps are numerical, and only their sum is G₀W₀'s gap. The basis's effect was found on a coarse mesh, in the chemical cell with parallel spins, with cutoffs of up to 390 eV, and carried to these states by a fit on their orbitals. The gap's numerical error is about ±0.17 eV, mostly from the basis.", "With spin–orbit coupling and the spins along c, the gap is 2.05 eV. The shifts are those of like states in PBEsol+U, at the edges' k-points and others near them in energy. They are found in a fixed potential, so any reordering of the d orbitals is left out. Self-consistent r²SCAN+U was tried first, but didn't finish, or didn't reach this state or find its like levels.", "The remaining notes are on the crystal's structure and ground state.", "The crystal lies 100 meV per atom above another structure of this formula, one from the Materials Project in space group P4_122."]}, "run_times": {"this_property": ["Our DFT code, r²SCAN+U single point with band energies (28 atoms, 160 k-points, bands at 2 k-points, spin-polarised): 17 s on 16 vCPUs (AMD EPYC)."]}}